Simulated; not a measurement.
{"formula": "Ca2Au4ZnSn3", "space_group": "P-4m2", "property": "Mössbauer parameters", "of": {"nucleus": "119Sn"}, "method": {"name": "r²SCAN", "program": "dft", "known_error": "In our tests its isomer shifts missed 27 measured ones by 0.12 mm/s on average, and its splittings were typically a quarter off, and too large for tin(II)."}, "notes": ["The parameters are for atoms at rest. Velocities are for the γ ray of 23.87 keV. The splitting has the sign of eQVzz, for the excited level's tabulated quadrupole moment Q of −132 mb (Stone, IAEA, INDC(NDS)-0833, 2021). A site's number counts its element's sites in the structure's order.", "The isomer shift is against CaSnO₃ or SnO₂, from the density at the nucleus by a straight line that is fitted to the measured shifts of 27 sites. How well it ranks similar crystals hasn't been tested.", "Spin–orbit coupling is left out, which can move the gradients at and beside Au and Sn. In our tests it moved some heavy elements' by next to nothing, and Bi's in Bi₂Se₃ by over half."], "values": {"sites": {"Sn1": {"isomer_shift_mm_per_s": 1.78, "quadrupole_splitting_mm_per_s": 0.2, "Vzz_1e21_V_per_m2": -2.4, "asymmetry": 0, "Vzz_axis": "along c"}, "Sn2": {"isomer_shift_mm_per_s": 1.81, "quadrupole_splitting_mm_per_s": 0.07, "Vzz_1e21_V_per_m2": -0.84, "asymmetry": 0.3, "Vzz_axis": "at right angles to c"}}, "mean_isomer_shift_mm_per_s": 1.8}, "structure": {"cell": {"a": 4.494, "c": 11.403}, "sites": [["Ca", "2g", 0, 0.5, 0.2481], ["Au", "1a", 0, 0, 0], ["Au", "1b", 0.5, 0.5, 0], ["Au", "2g", 0, 0.5, 0.6305], ["Zn", "1c", 0.5, 0.5, 0.5], ["Sn", "1d", 0, 0, 0.5], ["Sn", "2g", 0, 0.5, 0.8622]], "relaxed_in": "r²SCAN", "starting_structure": "a calculated one from the Alexandria database"}, "ground_state": {"method": "r²SCAN", "program": "dft", "energy_above_hull_meV_per_atom": 47, "magnetic_order": "none"}, "notes_on_the_results": {"notes": ["At Sn1, a coarser mesh of k-points changes the quadrupole splitting by 0.02 mm/s.", "At Sn2, a coarser mesh of k-points changes the quadrupole splitting by 0.01 mm/s.", "By Löwdin's projections, Sn1's valence shell holds 1.58 s and 3.37 p electrons, of which the p orbital along the axis of Vzz holds 1.10 electrons, and the two across it 1.13 each on average; Sn2's valence shell holds 1.54 s and 3.23 p electrons, of which the p orbital along the axis of Vzz holds 1.09 electrons, and the two across it 1.07 each on average. These counts move charge from anions to cations, so they compare only between sites with like neighbours, and to about 0.03 electron. In our tests an imbalance of under 0.2 electron followed the gradient poorly. In a few test crystals an s electron was worth about +3.6 mm/s of shift, and a p electron −0.4."]}, "run_times": {"this_property": ["r²SCAN single point with electric field gradients (10 atoms, 1,620 k-points): 28 s on 16 vCPUs (AMD EPYC).", "r²SCAN single point with electric field gradients (10 atoms, 784 k-points): 61 s on 4 vCPUs (AMD EPYC).", "r²SCAN single point (10 atoms, 384 k-points): 46 s on 4 vCPUs (AMD EPYC).", "Together these used 15 vCPU-minutes."]}}